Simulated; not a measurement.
{"formula": "HgCd2Te3", "space_group": "Cmc2_1", "property": "point defect", "of": {"defect": "Te on Hg's site"}, "method": {"name": "DD-RSH-CAM supercell at one k-point, with the atoms held where r²SCAN+rVV10 left them after a search in PBEsol, and corrected for its size", "program": "VASP 6.6.1, with our DFT code for the band gap and the permittivities, and pydefect 0.10.1 for the correction"}, "notes": ["Charges from +4 to −2 were calculated, in a supercell of 48 atoms whose images lie 11.0 Å apart. There, at one mean-value k-point, away from Γ, VASP relaxed 26 defect structures with PBEsol, and then, with r²SCAN+rVV10, the best at each charge that the defect held. A relaxation stops, often at its first step in the second functional, once it is predicted to gain under 4 meV more in the first or 8 meV in the second, and that gain is counted. One that runs out of steps may have up to 50 meV left. The size correction (after Kumagai and Oba) uses a static permittivity of 12.5 to 13.5 by axis.", "Only the nearest neighbours are listed, so longer bonds may be left out.", "The remaining notes are on the crystal's structure and ground state.", "The ground state's two gaps alone don't show whether spin–orbit coupling has inverted the bands.", "Without spin–orbit coupling, a narrow gap in r²SCAN+rVV10 of a compound of Sb, Te, Hg or Tl can be too wide as well as too narrow.", "With spin–orbit coupling a gap in r²SCAN+rVV10 is usually too narrow, unless the bands are inverted, so it needn't be nearer the real one than the gap without."], "caution": "Some of these results are doubtful; see the notes after them.", "values": {"host_band_gap_eV": 1.4, "stable_charges": [2, 1, 0, -2], "transition_levels": [{"charges": "+2/+1", "above_valence_band_eV": 0.18, "below_conduction_band_eV": 1.22}, {"charges": "+1/0", "above_valence_band_eV": 0.4, "below_conduction_band_eV": 1.0}, {"charges": "0/-2", "above_valence_band_eV": 1.29, "below_conduction_band_eV": 0.11}]}, "structure": {"cell": {"a": 13.802, "b": 7.971, "c": 7.563}, "sites": [["Hg", "4a", 0, 0.1668, 0], ["Cd", "8b", 0.1669, 0.3333, 0.4988], ["Te", "4a", 0, 0.167, 0.374], ["Te", "8b", 0.1669, 0.3338, 0.8723]], "relaxed_in": "r²SCAN+rVV10", "starting_structure": "a calculated one from the Open Quantum Materials Database"}, "ground_state": {"method": "r²SCAN+rVV10", "program": "our DFT code", "energy_above_hull_meV_per_atom": 8, "magnetic_order": "none"}, "notes_on_the_results": {"notes": ["VASP then ran DD-RSH-CAM on five of the defect's structures and on the perfect cell, with the atoms held. Those are the states that were stable in r²SCAN or might become so, and the hybrid hasn't tested any other charge. The valence-band top is the perfect cell's highest level, moved by r²SCAN's step from its k-point to the true top, and the gap of 1.4 eV is DD-RSH-CAM's by our DFT code. These values leave out spin–orbit coupling, which narrows the ground state's gap by 0.25 eV. DD-RSH-CAM's share of exact exchange falls from 100% at short range to 12% at long range, which is the inverse of the crystal's electronic permittivity, and is half way between at 0.4 Å.", "As the Fermi level rises through the gap, the defect's charge goes from +2 to +1, then 0, then −2. (+2/+1) lies 0.18 eV above the valence-band top and 1.22 eV below the conduction-band bottom. (+1/0) lies 0.40 eV above the valence-band top and 1.00 eV below the conduction-band bottom. (0/−2) lies 1.29 eV above the valence-band top and 0.11 eV below the conduction-band bottom. It takes more than one electron at once (negative U), and there the charge −1 lies 0.14 eV higher.", "Counting from the valence-band top, the study from r²SCAN+rVV10's energies, in HSE06's gap of 1.1 eV, has (+2/+1) at 0.03 eV; (+1/0) at 0.25 eV; (0/−2) at 1.04 eV. That puts (+2/+1) 1.03 eV, (+1/0) 0.81 eV and (0/−2) 0.02 eV below HSE06's conduction-band bottom.", "At a charge of +2, it has 4 Te at 2.93 to 2.97 Å, where Hg had 4 Te at 2.83 Å. At a charge of +1, with one unpaired electron and 86% of the atoms' spin on two Te, it has 4 Te at 2.91 to 3.38 Å, where Hg had 4 Te at 2.83 Å, and lies 0.6 Å off the site. At a charge of 0, it has 3 Te at 2.91 to 2.94 Å, where Hg had 4 Te at 2.83 Å (of which 1 Te is now 3.67 Å away), and lies 1.0 Å off the site. At a charge of −2, it has 2 Cd at 2.93 Å and 2 Te at 2.96 to 3.03 Å, where Hg had 4 Te at 2.83 Å (of which 2 Te are now 3.79 to 3.88 Å away), and lies 1.9 Å off the site, and one Te atom has moved 1.5 Å away from the defect's site.", "That near the valence-band top, and at so high a charge, (+2/+1) may not lie in the gap at all, given the error of the correction for the cell's size. That near the conduction-band bottom, and at so high a charge, (0/−2) may not lie in the gap at all, given the error of the correction for the cell's size.", "The charge +1 is stable by only 0.11 eV, which is within this method's error, so it may not be stable at all.", "Another form of this crystal is 4 meV per atom lower, so this one may be unstable to a distortion that this supercell can't hold."], "on_the_method": {"known_error": "This sort of defect wasn't checked systematically, but donors' levels deeper than 0.1 eV were 0.4 eV from measured ones on average, and anion vacancies' 0.2 eV."}}, "run_times": {"this_property": ["Our DFT code, r²SCAN DFPT permittivity and Born charges with their ground state (12 atoms, 90 k-points, further k-points of its own for the field's response): 2.2 min on 16 vCPUs (AMD EPYC).", "Our DFT code, RPA@r²SCAN dielectric matrix at one q-point with its ground state (12 atoms, 1 k-point, 1,736 empty bands, 150 eV screening cutoff): 35 s on 16 vCPUs (AMD EPYC).", "Our DFT code, DD-RSH-CAM single point (12 atoms, 36 k-points): 5.6 min on 16 vCPUs (Intel Xeon).", "Our DFT code, r²SCAN single point, 2 runs (12 atoms): 16 s (3×3×3 k-mesh) and 32 s (90 k-points) on 4 vCPUs (AMD EPYC).", "Our DFT code, r²SCAN single point with band energies (12 atoms, 60 k-points, bands at 70 k-points): 29 s on 16 vCPUs (AMD EPYC).", "Our DFT code, r²SCAN single point with band energies (12 atoms, 60 k-points, bands at 4 k-points): 26 s on 4 vCPUs (AMD EPYC).", "Our DFT code, HSE06 single point (12 atoms, 36 k-points): 2.9 min on 16 vCPUs (AMD EPYC).", "Our DFT code, r²SCAN single point with band energies (12 atoms, 60 k-points, bands at 4 k-points): 28 s on 4 vCPUs (AMD EPYC).", "Our DFT code, r²SCAN DFPT Γ-point phonons, permittivity and Born charges with their ground state (12 atoms, 90 k-points, further k-points of its own for the field's response): 3.2 min on 16 vCPUs (AMD EPYC).", "pydefect, finite-size charge corrections, 29 runs: 2 to 3 s each on 4 vCPUs, summing to 62 s.", "Its runs, timed or not, include those on the perfect crystal, and the semilocal search for the defect's structures."]}}